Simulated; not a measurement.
{"what": "Modifying a surface, as before an etch: O replaced by 2 F, on a rearranged form of fluorinated α-Al₂O₃(1-102), with terminal F and bridging F", "coverage": "2 exchanges in the cell, which is 1.6 per nm², or 2/5 for each (1×1) cell of the unreconstructed face", "series": "The coverage changes, through 1, 2, 3, 4 and 6 in the cell.", "method": "Plane-wave PAW DFT in our DFT code, with a smooth cutoff centred on 570 eV, a Γ-centred 2×2 mesh, a dipole correction, and Gaussian smearing of 0.02 eV, extrapolated to zero. Slabs and gases were relaxed in r²SCAN+rVV10. RPBE, rev-vdW-DF2 and HSE06 are single points on the r²SCAN+rVV10 structures and lattice, and of those only rev-vdW-DF2 has dispersion. The cell keeps the untreated lattice, so a modified layer can be strained. Energies have no zero-point, thermal or spin–orbit terms, and none is a barrier. Each slab's energy had a search for lower electronic states, spin-polarised ones included (a lighter one in HSE06). Each gas is the lowest of a few shapes, in each functional's own lowest spin, which needn't be the measured ground state.", "starting_surface": "Al₆₀F₄₀O₇₀, over 121.7 Å². The slab was cut from the bulk crystal, with 3 layers of five planes, of which the lowest is held. Some of the top layer's O were each exchanged for two F, at places that were sought with the learned potential PET-MAD and ranked in r²SCAN+rVV10. Its back has the same ending, which is held too. All that, and any count in its name, describes the surface as it was first made. A further search with nothing added, on learned potentials and then in DFT, found a rearranged form, which is the start here. Its energy against the first, in eV a cell, is -1.62 in r²SCAN+rVV10, -2.88 in RPBE and -1.61 in rev-vdW-DF2. Back bonds broken: 20 Al–O and 15 Al–F. New ones: none. Atoms other than H, N, O, S and halogens that lie over 1.2 Å from the first places that they best match: 5 Al (up to 1.4 Å). A real surface needn't have this form.", "search": "Basin hopping with short anneals, on the learned potentials PET-MAD-XS and PET-MAD-S (1.6), which have no spin, tried 6,119 structures, with the added atoms on the surface, in its bonds and beneath it. From the lowest, 200 more were tried on another learned potential. The lowest from a search that began on the surface as it was first made was a start and a candidate too. The lowest structures at a neighbouring coverage (after a further search) were also tried here, first on a learned potential. The structure shown was missed by this coverage's own search, and found by a further search from a neighbouring coverage's lowest. The surface's own atoms could move, but none was added or lost beyond the exchange, which fixes only the net composition. A structure didn't count if a molecule had come off, if two like added atoms had bonded, if one lay among the held atoms, or if it stood over 6 Å above the starting top. DFT calculated 26 of them and relaxed 18, with PET-MAD-S choosing the optimiser's steps. The lowest in this cell needn't be the real surface's form, nor one that it can reach.", "known_errors": "This surface's values haven't been checked against measurements. On elemental metals, r²SCAN+rVV10 overbound 14 measured adatoms by a mean 12% of their bonds (0.41 eV), and RPBE erred by 5%. Against nine measured enthalpies of reactions among main-group gases, the bare electronic energies were off by a mean 2% (0.16 eV) in r²SCAN+rVV10, 8% in RPBE, 5% in rev-vdW-DF2 and 2% in HSE06. Against four of tungsten's fluorides, which also lack spin–orbit coupling, r²SCAN+rVV10 overbound by a mean 7% (0.9 eV). Removal energies haven't been checked against measurements, and aren't etch rates. They can jump by several eV between coverages, with how well the hole heals. Of about 1,600 whose remaining atoms another calculation also reached, a fifth were over 10% lower with the rest in its lowest known form. RPBE's removal energies can be far below the others'. In one test each on Si, TiN and HfO₂, relaxing the slabs in RPBE at its own volume raised them by 1, 5 and 19% (up to 0.65 eV), which closed under a fifth of that difference. A second search, twice as hard and from another seed, ended over 0.05 eV a cell above or below the first in 3 of 78 plain overlayers, and in 33 of 76 rebuilt layers. Those 33 differed by a median 3% of the mean reaction energy (0.04 eV), and four by over 10%. On the same structures and one k-point, VASP differed from our DFT code by a mean 0.7% in both 173 reaction energies (0.01 eV) and 100 removal energies (0.03 eV). Lower structures can still have been missed. A rebuilt layer's shift of levels depends on the structure that its search ended in, which all the methods share. In 76 such layers a second search moved it by a mean 22% (0.24 eV) in r²SCAN+rVV10, and by up to 2 eV, with a change of sign. It moved 78 plain overlayers' shifts by a mean 4%, and seven of those by 0.05 to 0.5 eV. ", "lowest_structure_in_r²SCAN+rVV10": "Back bonds broken in the cell, besides those of the atoms that were exchanged: 15 (11 of them to the starting surface's bridging OH, NHₓ or F). Added atoms that lie beneath a neighbour: 0. Atoms other than H, N, O, S and halogens that lie over 1.2 Å from the starting places that they best match: 10 Al (up to 5.1 Å; 2 lifted by over 1.5 Å, and at most 2.0). With so many moved, another matching of the atoms could give far fewer broken and new bonds. New bonds among the surface's own atoms: 16 Al–O and 12 Al–F. These changes count from the rearranged start. Of the back bonds of the surface as it was first made it breaks fewer (14), so some may only undo that rearrangement.", "reaction_energies_eV (negative is downhill)": [{"reaction": "O(surface) + 2 HF(g) → 2 F(surface) + H₂O(g)", "mean_from_the_starting_surface": {"r²SCAN+rVV10": -1.91, "RPBE": -1.34, "rev-vdW-DF2": -1.71, "HSE06": -1.6}, "methods_on_its_sign": "they agree", "mean_from_1_to_2_in_the_cell": {"r²SCAN+rVV10": -1.98, "RPBE": -2.02, "rev-vdW-DF2": -1.85, "HSE06": -2.01}}, {"reaction": "O(surface) + F₂(g) → 2 F(surface) + 1/2 O₂(g)", "mean_from_the_starting_surface": {"r²SCAN+rVV10": -5.05, "RPBE": -4.38, "rev-vdW-DF2": -4.71, "HSE06": -4.8}, "methods_on_its_sign": "they agree"}], "taking_off_an_atom": {"about": "The energy to take one atom of the surface into the gas, alone or with ligands from within 5 Å. PET-MAD-S ranked up to 12 unlike atoms that have enough within that reach, mostly with only their own and the nearest others, and DFT relaxed what the easiest of those left behind. That had no further search, so each value is an upper bound on its reaction's energy in this cell. A lone atom was taken from a modified site. Bonds and moves are net changes, since a like atom can drop into the hole. Only these products were tried.", "from_this_surface": [{"leaves_as": "AlF₃(g)", "its_unpaired_electrons_in_r²SCAN+rVV10": 0, "energy_eV": {"r²SCAN+rVV10": 3.26, "RPBE": 2.11, "rev-vdW-DF2": 2.85, "HSE06": 2.69}, "methods_on_the_sign": "they agree", "bonds_cut": {"Al–F": 2}, "its_ligands": "It had 3 of its 3 ligands already.", "atoms_tried": 3, "largest_move_of_the_rest_Å": 0.24}]}, "the_modified_layer": {"about": "All in r²SCAN+rVV10, as means over each group. For the surface's own atoms, two numbers are the values before and after the modification. Bonds are judged by distance. A back bond joins two of the starting surface's atoms, other than H and terminal groups, and counts as broken once it's 25% longer or another atom has gone into it. ICOHP (more negative for a stronger covalent bond, and not a bond energy) and the bond order ICOBI come from our DFT code's own, still provisional projection, and compare only between bonds of the same elements. Bader's charges are left out where their basins are in doubt. Löwdin's depend on the projection, and show only trends. The starting surface already has atoms like the added ones, so which count as added, here and in the structure, goes only by matching their places, and differs from the net change. That also counts any contact that has only slipped across our limit for a bond, with hardly a move.", "added_atoms": [{"atoms": "2 F, bonded to 1 Al", "height_over_those_Å": 0.71, "Bader_charge_e": -0.86, "Löwdin_charge_e": -0.53, "F–Al": {"length_Å": 1.631, "ICOHP_eV": -7.69, "ICOBI": 0.67}}, {"atoms": "2 F, bonded to 2 Al", "height_over_those_Å": 0.56, "Bader_charge_e": -0.9, "Löwdin_charge_e": -0.45, "F–Al": {"length_Å": 1.819, "range_Å": [1.76, 1.87], "ICOHP_eV": -5.38, "ICOBI": 0.38}}], "net_change_in_the_count_of_F_atoms, by_their_bonds_to_atoms_other_than_H": {"F with 1": 1, "F with 2": -2, "F with 3": 5}, "lowest_and_highest_added_atom_over_the_starting_top_Å": [-2.86, 1.97], "mean_distance_to_the_nearest_like_added_atom_Å": {"F": 2.75}, "the_surface's_atoms": [{"atoms": "2 Al, bonded to 1 F of the added atoms", "rise_Å": -0.04, "Bader_charge_e": [2.6, 2.62], "change_of_Löwdin_charge_e": 0.02, "back_bonds_an_atom": {"before": 5.0, "kept": 4.5, "broken": 0.5, "new": {"F": 0.5}}, "kept_back_bonds": {"to": "F, O", "length_Å": [1.877, 1.883], "ICOHP_eV": [-5.13, -4.92], "ICOBI": [0.444, 0.405]}}, {"atoms": "1 Al, bonded to 2 F of the added atoms", "rise_Å": 0.17, "Bader_charge_e": [2.59, 2.63], "change_of_Löwdin_charge_e": 0.03, "back_bonds_an_atom": {"before": 4.0, "kept": 3.0, "lost_in_the_exchange": 1.0}, "kept_back_bonds": {"to": "O", "length_Å": [1.771, 1.892], "ICOHP_eV": [-5.99, -4.88], "ICOBI": [0.53, 0.413]}}, {"atoms": "1 lifted Al, bonded to 2 F of the added atoms", "rise_Å": 2.03, "Bader_charge_e": [2.62, 2.62], "change_of_Löwdin_charge_e": 0.17, "back_bonds_an_atom": {"before": 5.0, "kept": 2.0, "broken": 2.0, "lost_in_the_exchange": 1.0}, "kept_back_bonds": {"to": "F", "length_Å": [1.814, 1.767], "ICOHP_eV": [-5.14, -5.29], "ICOBI": [0.391, 0.398]}}], "broken_back_bonds_in_the_cell": 15}, "levels_eV": {"about": "The edges are the highest filled and lowest empty levels on the mesh, from the vacuum over the top face. The whole slab's are often states of its untreated back, so the upper half's take only levels with a third or more of their weight above about the starting slab's middle, and can jump by 1 eV or more as a level crosses that share. They are a thin slab's, which may be surface states, and aren't the bulk's ionisation energy or electron affinity.", "edges": {"r²SCAN+rVV10": {"before": {"whole_slab": [-7.8, -2.03], "upper_half": [-8.48, -2.03]}, "after": {"whole_slab": [-8.87, -2.84], "upper_half": [-9.34, -2.84]}}, "HSE06": {"before": {"whole_slab": [-8.93, -1.86], "upper_half": [-9.41, -1.86]}, "after": {"whole_slab": [-10.01, -2.71], "upper_half": [-10.28, -2.71]}}}, "rise_of_the_vacuum_level_over_the_held_atoms'_potential": {"r²SCAN+rVV10": 1.06, "RPBE": 1.05, "rev-vdW-DF2": 1.03, "HSE06": 1.08}}, "other_structures": {"others_that_r²SCAN+rVV10_relaxed_to_within_0.01_to_0.2_eV_a_cell": 1, "some_with_other_sites_or_bonds (which needn't be the next lowest)": [{"r²SCAN+rVV10_energy_above_this_one_eV_a_cell": 0.04, "added_atoms": "3 F bonded to 2 Al; 1 F bonded to 1 Al. Broken bonds of the surface's own: 14. New ones: 24."}, {"r²SCAN+rVV10_energy_above_this_one_eV_a_cell": 0.29, "added_atoms": "2 F bonded to 2 Al; 1 F bonded to 1 Al; 1 F bonded to 3 Al. Broken bonds of the surface's own: 14. New ones: 26."}, {"r²SCAN+rVV10_energy_above_this_one_eV_a_cell": 0.31, "added_atoms": "2 F bonded to 1 Al; 2 F bonded to 2 Al. Broken bonds of the surface's own: 12. New ones: 25."}]}, "structure": {"about": "Relaxed in r²SCAN+rVV10, in Cartesian Å, and without its 90 deepest atoms.", "cell": [[10.798, 0.0, 0.0], [0.674, 11.272, 0.0], [0.0, 0.0, 31.0]], "added": ["F 9.50 1.62 16.10", "F 1.44 1.56 15.16", "F 6.51 3.82 11.29", "F 7.12 6.35 11.26"], "others": ["F 0.66 6.01 15.78", "F 3.54 6.11 15.59", "F 6.40 11.15 15.52", "Al 2.05 6.09 14.93", "Al 10.62 1.62 14.92", "Al 5.87 11.01 14.00", "F 1.98 7.47 13.82", "F 10.36 2.96 13.81", "F 10.30 0.29 13.79", "F 4.89 9.52 13.77", "F 1.97 4.77 13.75", "F 8.64 9.58 13.70", "F 3.82 0.80 13.70", "O 6.84 11.19 12.56", "F 2.31 11.11 12.47", "F 2.15 2.39 12.44", "F 4.51 7.09 12.44", "F 11.25 9.19 12.43", "F 8.46 1.96 12.40", "F 10.90 6.55 12.39", "F 8.73 4.54 12.39", "F 4.04 4.15 12.39", "F 6.59 8.55 12.32", "Al 8.12 10.03 12.18", "Al 9.81 3.17 12.10", "Al 4.71 8.84 12.10", "Al 1.52 7.66 12.09", "Al 11.32 11.18 12.08", "Al 2.32 4.38 12.04", "Al 3.25 1.00 12.01", "O 2.92 8.68 11.54", "O 0.53 4.08 11.50", "O 9.61 10.83 11.45", "O 2.30 6.10 11.44", "O 10.65 1.59 11.44", "O 4.57 10.58 11.43", "F 8.92 8.38 11.38", "O 4.63 1.82 11.34", "Al 5.54 0.29 10.81", "Al 4.75 3.54 10.77", "Al 7.94 4.76 10.73", "Al 11.05 5.78 10.70", "Al 3.85 6.74 10.68", "Al 8.64 1.31 10.67", "Al 2.84 10.26 10.62", "Al 6.98 7.98 10.61", "Al 10.36 9.17 10.61", "Al 1.25 2.40 10.60", "O 7.26 9.88 10.39", "O 1.01 10.39 10.36", "O 2.71 3.59 10.35", "O 0.62 7.71 10.35", "O 2.30 0.90 10.34", "O 5.17 8.11 10.34", "O 8.98 3.17 10.34", "O 4.76 5.33 10.24", "O 9.36 5.81 10.23", "O 6.96 1.25 10.22", "O 3.12 7.30 9.02", "O 1.08 5.50 9.02", "O 9.45 0.98 9.01", "O 4.86 0.51 8.99", "O 9.72 9.57 8.98", "O 7.71 7.74 8.98", "O 5.28 3.21 8.97", "O 7.29 5.05 8.97", "O 3.50 9.98 8.97", "O 0.65 2.82 8.96", "Al 7.89 9.68 8.64", "Al 2.18 4.05 8.64", "Al 1.31 7.39 8.64", "Al 6.33 1.75 8.63", "Al 9.63 2.90 8.62", "Al 3.07 0.65 8.62", "Al 5.48 5.12 8.62", "Al 4.58 8.52 8.62", "Al 11.20 10.82 8.60", "Al 8.78 6.25 8.60"]}, "beyond_DFT": {"method": "The RPA is exact exchange and the random-phase approximation's correlation on PBEsol's orbitals, in our DFT code, as single points without spin on the r²SCAN+rVV10 structures, and rSE adds renormalised single excitations. The slabs have one shifted k-point, or 2×2 where that needed a large correction, and 10 Å or more of vacuum, and the response a cutoff of 200 eV, with our DFT code's own corrections for the mesh and that cutoff. A 2×2 mesh moved three such energies by at most 2%, and six with large corrections by 1 to 22% (about 0.02 eV at most). 400 eV moved three on Si(100) by about 1%. These values haven't been checked against measurements.", "k_mesh": "1×1", "reaction": "O(surface) + 2 HF(g) → 2 F(surface) + H₂O(g)", "mean_from_the_starting_surface_eV": {"RPA": -1.72, "RPA+rSE": -1.98}}, "run_times": ["r²SCAN+rVV10 relaxation of the starting surface in our DFT code, with other functionals' single points, 2 runs (170 atoms): 555 to 664 s each on 16 vCPUs (AMD EPYC).", "r²SCAN+rVV10 relaxations of a gas in our DFT code, with other functionals' single points, 5 runs (2 to 4 atoms): 85 to 1,851 s each on 8 vCPUs (AMD EPYC).", "relaxations with the treatment undone, on the learned potential PET-MAD-S (1.6): 190 s on 16 vCPUs (AMD EPYC 9755).", "HSE06 single points in our DFT code, from r²SCAN+rVV10's states, 2 runs (170 to 172 atoms): 44 to 70 s each on one H100.", "basin hopping on the learned potentials PET-MAD-XS and PET-MAD-S (1.6), 6 runs (172 atoms): 2,598 to 4,382 s each on 16 vCPUs (AMD EPYC, Intel Xeon).", "random changes to structures, with no calculation: 11 s on 4 vCPUs (Intel Xeon).", "relaxations with a learned potential, and not DFT, 3 runs (172 atoms): 3 to 47 s each on one shared H100.", "r²SCAN+rVV10 relaxations of a coverage's candidates in our DFT code, with other functionals' single points, 2 runs (172 atoms): 1,772 to 7,929 s each on 16 vCPUs (Intel Xeon, Intel Xeon 6975P-C).", "r²SCAN+rVV10 relaxations of the surfaces that products leave behind, in our DFT code, with other functionals' single points (168 atoms): 1,108 s on 16 vCPUs (AMD EPYC 9755).", "the RPA on PBEsol's orbitals, in our DFT code, 3 runs (3 to 172 atoms): 14 to 70 s each on one H100.", "the RPA on PBEsol's orbitals, in our DFT code (2 atoms): 10 s on one H200."]}